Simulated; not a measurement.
{"formula": "TlFe2AuCl8", "space_group": "P-1", "property": "Bader charges", "method": {"name": "r²SCAN+U+rVV10 (U = 2.5 eV on Fe), with Bader's analysis of the density", "program": "our DFT code", "known_error": "In our tests on over 100 crystals, our DFT code's and VASP's mean charges of an element differed by 0.01 e in the median, and by about 0.3 e at most, in perchlorates, where our DFT code's match a calculation with all the electrons."}, "notes": ["Sites are numbered by element in the order of the structure's list, and are given only where an element's atoms differ by 0.05 e or more.", "A Bader charge is not an oxidation state: in a salt it's usually smaller, and in an alloy it also counts how the atoms share the space.", "Our own script averages the atoms' charges, and gives any maximum of the density on a bond between two like atoms of a non-metal or metalloid to those atoms.", "The values leave out spin–orbit coupling.", "The remaining notes are on the crystal's structure and ground state.", "In our tests on five chlorides and bromides, the gap in r²SCAN with a U was up to 1.5 eV too narrow.", "With spin–orbit coupling a gap in r²SCAN+U+rVV10 is usually too narrow, so it needn't be nearer the real one than the gap without.", "r²SCAN+U+rVV10 can choose the wrong magnetic order, or give one to a crystal that really has none."], "structure": {"cell": {"a": 6.524, "b": 6.626, "c": 8.761, "alpha": 75.74, "beta": 87.67, "gamma": 61.82}, "sites": [["Tl", "1a", 0, 0, 0], ["Fe", "2i", 0.3315, 0.4338, 0.7626], ["Au", "1f", 0.5, 0, 0.5], ["Cl", "2i", 0.0404, 0.7934, 0.6914], ["Cl", "2i", 0.2344, 0.2011, 0.6589], ["Cl", "2i", 0.3338, 0.5979, 0.3128], ["Cl", "2i", 0.3537, 0.2982, 0.02]], "relaxed_in": "r²SCAN+U+rVV10 (U = 2.5 eV on Fe)", "starting_structure": "a calculated one from the Alexandria database"}, "values": {"mean_charges_e": {"Tl": 0.81, "Fe": 1.6, "Au": 0.44, "Cl": -0.56}, "charges_of_unlike_sites_e": {"Cl1": -0.57, "Cl2": -0.48, "Cl3": -0.58, "Cl4": -0.6}, "mean_basin_volumes_Å3": {"Tl": 32.3, "Fe": 11.1, "Au": 28.4, "Cl": 29.9}}, "ground_state": {"method": "r²SCAN+U+rVV10", "program": "our DFT code", "energy_above_hull_meV_per_atom": 71, "magnetic_order": "antiferromagnetic"}, "notes_on_the_results": {"notes": ["The remaining notes are on the crystal's structure and ground state.", "The crystal's relaxation began in space group C2/m with 12 atoms in the primitive cell, and didn't keep that symmetry."]}, "run_times": {"this_property": ["Our DFT code, r²SCAN+U+rVV10 single point with Bader charges (24 atoms, 72 k-points, spin-polarised): 2.0 min on 16 vCPUs (Intel Xeon)."]}}